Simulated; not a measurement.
{"formula": "Lu1.3Sc0.7Si2O7", "space_group": "C2/m", "property": "random alloy", "of": {"alloy": "(Lu1-xScx)2Si2O7", "x": 0.35}, "method": {"name": "r²SCAN on a special quasirandom cell of 110 atoms, at 0 K and without the entropy of mixing; the gap is HSE06's without spin–orbit coupling, self-consistent on one k-point, plus what a dense mesh adds in the end members, and with degenerate band edges averaged", "program": "The DFT code, and icet 4.0 for the arrangement", "known_error": "In our tests on 19 crystals other than halides to which it gave over 6 eV, HSE06 missed the measured gap, mostly an edge of absorption, by 0.65 eV on average, and was usually too narrow; in 15 alloys, mostly of tetrahedral semiconductors, its bowing was 0.2 eV off on average."}, "notes": ["In our tests two codes' mixing energies differed by up to 1.3 meV per atom, which here would be 0.03 eV in the interaction parameter.", "The distances are means over each shared site's 6 nearest atoms."], "caution": "Some of these results are doubtful; see the notes after them.", "values": {"band_gap_eV": 6.61, "band_gap_with_spin_orbit_eV": 6.53, "gap_type": null, "valence_top_at": "Γ", "conduction_bottom_at": "Γ", "bowing_at_this_x_eV": 0.07, "bowing_with_spin_orbit_eV": 0.2, "end_members_gaps_in_this_structure_eV": {"Lu2Si2O7": 6.54, "Sc2Si2O7": 6.39}, "mixing_energy_meV_per_atom": 3.2, "interaction_parameter_eV_per_shared_site": 0.078, "formation_energy_eV_per_atom": -3.466, "density_g_per_cm3": 5.3, "volume_Å3_per_atom": 12.16, "volume_above_vegards_law_percent": -0.1, "mean_nearest_neighbour_distances_Å": {"Lu–O": 2.22, "Sc–O": 2.14}}, "structure": {"cell": {"a": 6.677, "b": 8.706, "c": 4.709, "beta": 102.27}, "sites": [[{"Lu": 0.65, "Sc": 0.35}, "4g", 0, 0.308, 0], ["Si", "4i", 0.2212, 0, 0.4107], ["O", "2c", 0, 0, 0.5], ["O", "4i", 0.3872, 0, 0.7175], ["O", "8j", 0.2363, 0.1536, 0.2179]], "relaxed_in": "r²SCAN", "starting_structure": "one between the relaxed Lu2Si2O7 and Sc2Si2O7, both begun in the structure of Lu2Si2O7, which is a measured one from the Crystallography Open Database"}, "ground_state": {"method": "r²SCAN", "program": "dft", "energy_above_hull_meV_per_atom": 3}, "notes_on_the_results": {"notes": ["The direct and indirect gaps are too close to tell which is the smaller.", "The gap with spin–orbit coupling is HSE06's, less the 0.08 eV that the coupling takes from r²SCAN's gap in this cell.", "The bowing is of the gap at Γ, which is 6.54 eV in Lu2Si2O7 and 6.79 in Sc2Si2O7.", "The structure is the supercell's average, in Lu2Si2O7's symmetry, and the atoms lie up to 0.24 Å from its sites. A learned potential took the relaxation's first steps, and DFT finished it.", "The formation energy is relative to hcp Sc (ferromagnetic in r²SCAN, unlike the real metal; the moments lower that metal by about 40 meV per Sc atom), hcp Lu (ferromagnetic in r²SCAN, unlike the real metal; the moments lower that metal by about 25 meV per Lu atom), diamond Si and O₂ molecules."]}, "run_times": {"this_property": ["r²SCAN single point, 3 runs (11 atoms): from 6 s (75 k-points, spin-polarised) to 16 s (288 k-points) on 4 vCPUs, summing to 30 s.", "r²SCAN relaxation (11 atoms, 75 k-points, 5 steps): 9 s on 4 vCPUs (Intel Xeon 6975P-C).", "r²SCAN single point with band energies, 2 runs (11 atoms, 75 k-points): 8 s (bands at 5 k-points) and 14 s (bands at 114 k-points) on 4 vCPUs (Intel Xeon).", "The learned potential PET-MAD, first guess at the structure, which DFT may not use (11 atoms): 15 s on 4 vCPUs (AMD EPYC).", "r²SCAN single point, 3 runs (11 atoms): from 8 s (80 k-points) to 10 s (324 k-points) on 4 vCPUs (Intel Xeon), summing to 27 s.", "r²SCAN relaxation (11 atoms, 80 k-points, 4 steps): 8 s on 4 vCPUs (Intel Xeon).", "r²SCAN relaxation (110 atoms, 2×2×2 k-mesh, 4 steps): 85 s on 16 vCPUs (Intel Xeon).", "r²SCAN single point with band energies, 2 runs: 6 s (11 atoms, 80 k-points, bands at 145 k-points) and 25 s (110 atoms, 1 k-point, bands at 6 k-points) on 16 vCPUs (Intel Xeon).", "r²SCAN single point with band energies, 3 runs (11 atoms): from 5 s (80 k-points, bands at 11 k-points) to 6 s (10 k-points, bands at 5 k-points) on 4 vCPUs (Intel Xeon), summing to 16 s.", "The learned potential PET-MAD, relaxations of the shaken end members, with the choice of their supercell (110 atoms): 61 s on 4 vCPUs (Intel Xeon).", "HSE06 single point with band energies, 4 runs (11 atoms, bands at 5 k-points): from 9 s (36 k-points) to 16 s (10 k-points) on 16 vCPUs, summing to 46 s.", "icet and the learned potential PET-MAD, search for a special quasirandom structure, and its relaxation to start DFT from (110 atoms): 68 s on 4 vCPUs (Intel Xeon).", "r²SCAN+SOC single point with band energies, 2 runs (11 atoms, 10 k-points, bands at 5 k-points): 9 to 13 s each on 4 vCPUs (Intel Xeon).", "r²SCAN+SOC single point with band energies (110 atoms, 1 k-point, bands at 1 k-point): 57 s on 16 vCPUs (Intel Xeon).", "HSE06 single point with unfolded bands (110 atoms, 1 k-point, bands at 5 k-points): 24 min on 16 vCPUs (AMD EPYC).", "Together these used 7.8 vCPU-hours.", "Its runs, timed or not, include those on its pure end members."]}}